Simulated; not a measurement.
{"formula": "HoHO", "space_group": "F-43m", "property": "effective masses", "method": {"name": "r²SCAN without spin–orbit coupling or phonons, as the bare bands' conductivity masses, averaged over each edge's carriers at 300 K", "program": "Our DFT code and BoltzTraP2 26.3.1", "known_error": "We have no test with 4f electrons in the core, and in our tests against HSE06 with spin–orbit coupling, r²SCAN's mean masses were 8% off for the electrons of 12 semiconductors and 13% off for the holes of nine, which were mostly too light."}, "notes": ["The distance to the next band is the least at one k-point, among the states within 0.1 eV of the edge.", "Real 4f levels, which are left out, can lie within the gap, and then take the place of a band edge.", "Coordinates of k are in the reciprocal axes of the conventional cell.", "The remaining notes are on the crystal's structure and ground state.", "Ho is calculated as trivalent, with its 4f electrons held in the core, so their moment and levels are left out. Its PAW file is pslibrary's, regenerated with an added f projector that was set by agreement with VASP.", "The gap in r²SCAN is usually too narrow, but the 4f levels that are left out, above all Pr's and Tb's, can really lie inside a wide gap, and make the real one narrower still."], "structure": {"cell": {"a": 5.232}, "sites": [["Ho", "4a", 0, 0, 0], ["O", "4c", 0.25, 0.25, 0.25], ["H", "4d", 0.75, 0.75, 0.75]], "relaxed_in": "r²SCAN", "starting_structure": "a calculated one from the Open Quantum Materials Database"}, "values": {"electron_mass_mₑ": 0.63, "electron_density_of_states_mass_mₑ": 2.3, "effective_density_of_conduction_states_at_300_K_per_cm3": 8.7e+19, "conduction_bottom_at": "near k = (0.52, 0, 0)", "distance_to_the_next_conduction_band_eV": 2.91, "hole_mass_mₑ": 1.5, "hole_density_of_states_mass_mₑ": 7.7, "effective_density_of_valence_states_at_300_K_per_cm3": 5.4e+20, "valence_top_at": "near k = (0.37, 0.37, 0.37)", "distance_to_the_next_valence_band_eV": 2.35}, "ground_state": {"method": "r²SCAN", "program": "our DFT code", "energy_above_hull_meV_per_atom": 0, "magnetic_order_without_4f_moments": "none"}, "run_times": {"this_property": ["Our DFT code, r²SCAN single point with band energies, 7 runs (3 atoms, 6×6×6 k-mesh): from 3 s (bands at 56 k-points) to 7 s (bands at 320 k-points) on 4 vCPUs (AMD EPYC), summing to 35 s.", "BoltzTraP2, band interpolation and Boltzmann transport (3 atoms, 2 bands, 618 irreducible k-points): 61 s on 4 vCPUs (AMD EPYC).", "Together these used 6.4 vCPU-minutes."]}}